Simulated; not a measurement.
{"formula": "NaAlO2", "space_group": "Pna2_1", "property": "Pockels effect", "method": {"name": "r²SCAN perturbation theory for χ⁽²⁾, the Raman tensors, the Born charges and the vibrations at Γ, in a clamped cell at 0 K and at low optical frequency", "program": "The DFT code, with our own scripts for combining those by Veithen, Gonze and Ghosez's formula", "known_error": "In our tests on ten bulk crystals with gaps over 1.5 eV in r²SCAN, a main entry was typically 16% from the measured one and 0.6 to 1.3 times it, but three or four times off against films of AlN and GaN, and other entries were rougher."}, "notes": ["r is in Voigt's notation, with x, y and z along a, b and c. Symmetry gives the entries that aren't listed, and all change sign in the inverted crystal.", "Each largest value is over all polarisations of the light and directions of the field. The field's sense, which isn't given, is the one that makes r positive, and its parts' signs follow that.", "A field E changes the refractive index n by −n³rE/2.", "The remaining notes are on the crystal's structure and ground state.", "The gap in r²SCAN is typically 20 to 30% too narrow, by our tests."], "values": {"largest_r_pm_per_V": 1.35, "largest_n3r_pm_per_V": 5.37, "largest_n3r_over_the_permittivity_along_the_field_pm_per_V": 0.87, "of_the_largest_r": {"light_polarised": "along c", "field": "along c", "electrons_part_pm_per_V": 0.35, "ions_part_pm_per_V": 1.01, "clamped_permittivity_along_the_field": 6.17, "vibrations_that_give_most": [{"frequency_cm-1": 202, "part_pm_per_V": 0.42, "kinetic_energy": "72% on Na, 18% on O and 10% on Al"}, {"frequency_cm-1": 435, "part_pm_per_V": 0.36, "kinetic_energy": "92% on O"}, {"frequency_cm-1": 619, "part_pm_per_V": 0.24, "kinetic_energy": "72% on Al and 28% on O"}]}, "r_pm_per_V": {"r33": 1.35, "r23": -0.86, "r51": -0.63, "r42": -0.6, "r13": -0.59}, "electrons_parts_pm_per_V": {"r33": 0.35, "r23": -0.11, "r51": -0.14, "r42": -0.11, "r13": -0.14}, "ions_parts_pm_per_V": {"r33": 1.01, "r23": -0.75, "r51": -0.49, "r42": -0.49, "r13": -0.46}, "refractive_indices_for_light_polarised": {"along a": 1.585, "along b": 1.57, "along c": 1.582}}, "measured": ["Measured: refractive index 1.566 (at 589 nm)."], "structure": {"cell": {"a": 5.388, "b": 7.007, "c": 5.202}, "sites": [["Na", "4a", 0.0674, 0.1227, 0], ["Al", "4a", 0.0621, 0.6259, 0.0174], ["O", "4a", 0.0333, 0.5785, 0.3487], ["O", "4a", 0.1229, 0.1728, 0.4454]], "relaxed_in": "r²SCAN", "starting_structure": "a calculated one from the Materials Project"}, "ground_state": {"method": "r²SCAN", "program": "dft", "energy_above_hull_meV_per_atom": 0, "magnetic_order": "none"}, "notes_on_the_results": {"notes": ["The electrons' response keeps r²SCAN's own gap, which is about 4.6 eV on its k-mesh, though a mesh can miss the band edges. The cell is clamped, as above its acoustic resonances, so the part that a piezoelectric strain adds is left out.", "The product n³r is largest for about the same light and field as r.", "The ratio of n³r to the clamped permittivity along the field is largest for about the same light and field as r."]}, "run_times": {"this_property": ["r²SCAN DFPT Raman tensors and χ⁽²⁾ with their ground state (16 atoms, 3×3×3 k-mesh, 80-point k-mesh for the density and further k-points of its own for the field's response): 23 s on 16 vCPUs (Intel Xeon).", "r²SCAN DFPT Γ-point phonons, permittivity and Born charges with their ground state (16 atoms, 54 k-points, further k-points of its own for the field's response): 27 s on 16 vCPUs (AMD EPYC).", "Together these used 13 vCPU-minutes."]}}